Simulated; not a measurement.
{"formula": "C4H10CdCl4F6N2", "space_group": "C2/c", "property": "effective masses", "method": {"name": "r²SCAN+rVV10 without spin–orbit coupling or phonons, as the bare bands' conductivity masses, averaged over each edge's carriers at 300 K", "program": "The DFT code and BoltzTraP2 26.3.1", "known_error": "We have no test on bands as narrow as its holes', whose masses depend strongly on the functional, and whose real carriers often hop as small polarons, while in our tests the electrons' masses of 12 semiconductors were 8% off HSE06's."}, "notes": ["The layers lie in the bc plane.", "A carrier's mass is the harmonic mean over directions.", "The distance to the next band is the least at one k-point, among the states within 0.1 eV of the edge.", "Values are capped at 50 mₑ. A heavier mass is only rough, and the interpolation's noise can make it far too light.", "The remaining notes are on the crystal's structure and ground state.", "The gap in r²SCAN+rVV10 is typically 20 to 30% too narrow, by our tests."], "structure": {"cell": {"a": 24.535, "b": 7.187, "c": 7.309, "beta": 87.7}, "sites": [["N", "8f", 0.1491, 0.2249, 0.4721], ["H", "8f", 0.094, 0.2208, 0.7002], ["H", "8f", 0.103, 0.4422, 0.5934], ["H", "8f", 0.1506, 0.2569, 0.3338], ["H", "8f", 0.1519, 0.0807, 0.482], ["H", "8f", 0.1831, 0.2826, 0.5305], ["Cd", "4c", 0.25, 0.25, 0], ["C", "8f", 0.05, 0.2609, 0.4556], ["C", "8f", 0.0991, 0.2933, 0.5697], ["Cl", "8f", 0.1459, 0.2088, 0.0286], ["Cl", "8f", 0.2374, 0.442, 0.6951], ["F", "8f", 0.004, 0.2997, 0.5518], ["F", "8f", 0.0471, 0.0843, 0.3962], ["F", "8f", 0.0521, 0.3708, 0.3061]], "relaxed_in": "r²SCAN+rVV10", "starting_structure": "a measured one from the Crystallography Open Database"}, "values": {"electron_mass_mₑ": 0.87, "electron_masses_by_direction_mₑ": {"along c": 0.57, "along b": 0.59, "normal to the bc plane": 42}, "electron_mass_within_layers_mₑ": 0.58, "electron_density_of_states_mass_mₑ": 1.3, "effective_density_of_conduction_states_at_300_K_per_cm3": 3.8e+19, "conduction_bottom_at": "Γ", "distance_to_the_next_conduction_band_eV": 1.93, "hole_mass_mₑ": 3.2, "hole_masses_by_direction_mₑ": {"along c": 2.1, "along b": 2.2, "normal to the bc plane": "over 50"}, "hole_mass_within_layers_mₑ": 2.1, "hole_density_of_states_mass_mₑ": 11, "effective_density_of_valence_states_at_300_K_per_cm3": 9.7e+20, "valence_top_at": "Γ", "distance_to_the_next_valence_band_eV": 0.0}, "ground_state": {"method": "r²SCAN+rVV10", "program": "dft", "energy_above_hull_meV_per_atom": 91, "magnetic_order": "none"}, "notes_on_the_results": {"notes": ["Holes, whose edge lies at Γ: 2.13 mₑ along c, 2.16 along b and over 500 normal to the bc plane, with a harmonic mean of 3.21. Within the layers the mass runs from 2.13 mₑ along c to 2.16 along b, with a harmonic mean of 2.15. Their density-of-states mass, with all bands and valleys, is 11.4 mₑ. At the edge's own wavevector, the next band lies 0.03 eV lower. Among the states within 0.1 eV of the edge, that vertical distance falls to zero.", "The remaining notes are on the crystal's structure and ground state.", "Its volume ends 7% smaller than in the measured structure from which it began. The calculation leaves out thermal and zero-point expansion."]}, "run_times": {"this_property": ["r²SCAN+rVV10 single point with band energies, 6 runs (54 atoms, 25 k-points): from 21 s (bands at 31 k-points) to 2.0 min (bands at 320 k-points) on 16 vCPUs (AMD EPYC), summing to 6.1 min.", "BoltzTraP2, band interpolation and Boltzmann transport (54 atoms, 8 bands, 762 irreducible k-points): 14 s on 4 vCPUs (Intel Xeon).", "Together these used 99 vCPU-minutes."]}}